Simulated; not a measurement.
{"formula": "SrPtF6", "space_group": "R-3m", "property": "infrared spectrum", "method": {"name": "r²SCAN, from the harmonic vibrations at Γ and the Born charges", "program": "dft", "known_error": "In our tests of r²SCAN on 200 measured infrared and Raman lines of 41 crystals, half of the frequencies were within 1.6% and nine in ten within 7%, soft ones worst, but no intensity was compared with a measurement."}, "notes": ["By symmetry, the optical modes are 2A1g + 3Eg, seen in Raman spectra alone; 3A2u + 4Eu, seen in infrared spectra alone; and A1u + A2g, seen in neither.", "Only a few kinds of bond are examined in naming a mode's motion, so it may also stretch others.", "The lines are at their harmonic, transverse frequencies, and a negative one is imaginary. Stability away from Γ wasn't calculated. Intensities are areas, averaged over directions and for a mole of the formula as it's written. A relative one has the largest as 100, and is null where symmetry forbids the line. Brackets give the direction of the field that is absorbed. Only the main shares of the kinetic energy are given.", "The values leave out spin–orbit coupling.", "The remaining notes are on the crystal's structure and ground state.", "In our tests on compounds of Rh, Ir, Pd, Pt or Au with oxygen or a halogen, the gap in r²SCAN was typically 30 to 50% narrower than HSE06's, which may itself be too wide.", "With spin–orbit coupling a gap in r²SCAN is usually too narrow, so it needn't be nearer the real one than the gap without."], "caution": "Some of these results are doubtful; see the notes after them.", "structure": {"cell": {"a": 7.232, "c": 7.043}, "sites": [["Sr", "3a", 0, 0, 0], ["Pt", "3b", 0, 0, 0.5], ["F", "18h", 0.119, 0.881, 0.6764]], "relaxed_in": "r²SCAN", "starting_structure": "a calculated one from the Alexandria database"}, "values": {"infrared_active_lines": 7, "strongest_line_cm-1": null, "as_calculated_for_the_unstable_structure": {"strongest_line_cm-1": 558, "its_intensity_km_per_mol": 745, "total_intensity_km_per_mol": 1609, "highest_polar_longitudinal_frequency_cm-1": 623, "lines": [{"frequency_cm-1": -66, "symmetry": "A2g", "relative_intensity": null, "raman_active": false, "kinetic_energy": "F 100%", "motion": "turns PtF₆ groups"}, {"frequency_cm-1": 89, "symmetry": "Eu (⊥ c)", "relative_intensity": 27, "raman_active": false, "kinetic_energy": "Sr 78%, Pt 15%"}, {"frequency_cm-1": 125, "symmetry": "A2u (∥ c)", "relative_intensity": 18, "raman_active": false, "kinetic_energy": "Sr 78%"}, {"frequency_cm-1": 142, "symmetry": "Eg", "relative_intensity": null, "raman_active": true, "kinetic_energy": "F 100%", "motion": "turns PtF₆ groups"}, {"frequency_cm-1": 232, "symmetry": "Eu (⊥ c)", "relative_intensity": 5, "raman_active": false, "kinetic_energy": "F 87%", "motion": "bends PtF₆ groups"}, {"frequency_cm-1": 236, "symmetry": "A1g", "relative_intensity": null, "raman_active": true, "kinetic_energy": "F 100%", "motion": "bends PtF₆ groups"}, {"frequency_cm-1": 242, "symmetry": "Eg", "relative_intensity": null, "raman_active": true, "kinetic_energy": "F 100%", "motion": "bends PtF₆ groups"}, {"frequency_cm-1": 280, "symmetry": "A1u", "relative_intensity": null, "raman_active": false, "kinetic_energy": "F 100%", "motion": "bends PtF₆ groups"}, {"frequency_cm-1": 288, "symmetry": "Eu (⊥ c)", "relative_intensity": 1, "raman_active": false, "kinetic_energy": "F 95%", "motion": "bends PtF₆ groups"}, {"frequency_cm-1": 306, "symmetry": "A2u (∥ c)", "relative_intensity": 3, "raman_active": false, "kinetic_energy": "F 85%, Pt 15%", "motion": "bends PtF₆ groups"}, {"frequency_cm-1": 555, "symmetry": "A2u (∥ c)", "relative_intensity": 62, "raman_active": false, "kinetic_energy": "F 77%, Pt 23%", "motion": "stretches Pt–F antisymmetrically"}, {"frequency_cm-1": 558, "symmetry": "Eu (⊥ c)", "relative_intensity": 100, "raman_active": false, "kinetic_energy": "F 82%, Pt 18%", "motion": "stretches Pt–F antisymmetrically"}, {"frequency_cm-1": 601, "symmetry": "Eg", "relative_intensity": null, "raman_active": true, "kinetic_energy": "F 100%", "motion": "stretches Pt–F antisymmetrically"}, {"frequency_cm-1": 621, "symmetry": "A1g", "relative_intensity": null, "raman_active": true, "kinetic_energy": "F 100%", "motion": "stretches Pt–F symmetrically"}]}}, "ground_state": {"method": "r²SCAN", "program": "dft", "energy_above_hull_meV_per_atom": 9, "magnetic_order": "none"}, "notes_on_the_results": {"notes": ["No line or strength counts as a value, since the structure is unstable.", "The Born charges, as means over directions and each element's atoms, are 2.73 for Sr, 3.06 for Pt and −0.96 for F. A line's dipole needn't follow from the mean Born charges, since their principal values run from −1.84 to −0.44 for F.", "An imaginary frequency means that in r²SCAN the crystal would distort along that vibration. Moving the atoms along the vibration at 66i cm⁻¹ would lower the space group to R-3.", "The remaining notes are on the crystal's structure and ground state.", "The crystal lies 9 meV per atom above another structure of this formula, one from our own calculations in space group R-3."]}, "run_times": {"this_property": ["r²SCAN DFPT Γ-point phonons, permittivity and Born charges with their ground state (8 atoms, 100 k-points, further k-points of its own for the field's response): 15 s on 16 vCPUs (AMD EPYC)."]}}